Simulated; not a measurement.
{"formula": "Na2Be2Si3O9", "space_group": "Pnma", "property": "Bader charges", "method": {"name": "r²SCAN, with Bader's analysis of the density", "program": "our DFT code", "known_error": "In our tests on over 100 crystals, our DFT code's and VASP's mean charges of an element differed by 0.01 e in the median, and by about 0.3 e at most, in perchlorates, where our DFT code's match a calculation with all the electrons."}, "notes": ["A Bader charge is not an oxidation state: in a salt it's usually smaller, and in an alloy it also counts how the atoms share the space.", "Our own script averages the atoms' charges, and gives any maximum of the density on a bond between two like atoms of a non-metal or metalloid to those atoms.", "The remaining notes are on the crystal's structure and ground state.", "The gap in r²SCAN is typically 20 to 30% too narrow, by our tests."], "structure": {"cell": {"a": 11.758, "b": 9.42, "c": 6.812}, "sites": [["Na", "8d", 0.1509, 0.0306, 0.1536], ["Be", "8d", 0.0697, 0.0591, 0.5945], ["Si", "4c", 0.0037, 0.25, 0.9007], ["Si", "4c", 0.2541, 0.25, 0.4741], ["Si", "4c", 0.4375, 0.25, 0.1701], ["O", "4c", 0.0261, 0.25, 0.1416], ["O", "4c", 0.3066, 0.25, 0.2488], ["O", "4c", 0.3639, 0.25, 0.6232], ["O", "8d", 0.0406, 0.6092, 0.545], ["O", "8d", 0.0534, 0.1034, 0.8184], ["O", "8d", 0.1875, 0.1031, 0.498]], "relaxed_in": "r²SCAN", "starting_structure": "a calculated one from the Materials Project"}, "values": {"mean_charges_e": {"Na": 0.91, "Be": 1.77, "Si": 3.33, "O": -1.7}, "mean_basin_volumes_Å3": {"Na": 9.5, "Be": 1.4, "Si": 2.8, "O": 17.2}}, "ground_state": {"method": "r²SCAN", "program": "our DFT code", "energy_above_hull_meV_per_atom": 5, "magnetic_order": "none"}, "notes_on_the_results": {"notes": ["The basins leave out 2% of the cell, where the density is under 0.001 electrons per bohr³."]}, "run_times": {"this_property": ["Our DFT code, r²SCAN single point with Bader charges (64 atoms, 48 k-points): 36 s on 16 vCPUs (Intel Xeon)."]}}